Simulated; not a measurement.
{"material": "amorphous Co₄₄Fe₃₃B₂₃", "nominal_atomic_percent": {"B": 23.0, "Co": 44.0, "Fe": 33.0}, "how_its_cells_were_made": "The learned potential PET-OMat-S 1.0 cooled 4 melts of about 100 atoms (starting temperature 2300 to 2900 K) at 63 to 80 K/ps, with its pressure corrected to DFT's, to 45% of their starting temperature, and then to 300 K in a few ps. VASP, in r²SCAN at one k-point, with collinear spin from a ferromagnetic start, then relaxed each glass's atoms and volume at 0 K. So fast a quench leaves more disorder than a real glass has, and the composition may really crystallise or unmix.", "cell": "Number 2 of 4. One cell's values scatter about the glass's.", "atoms_in_the_cell": {"B": 23, "Co": 45, "Fe": 34}, "structure": {"method": "A learned potential's quench, relaxed in r²SCAN by VASP.", "cubic_cell_side_angstrom": 10.048, "positions_angstrom": {"B": [[6.81, 6.88, 8.97], [5.14, 9.38, 1.02], [0.55, 5.25, 1.75], [0.57, 10.04, 8.2], [6.01, 3.86, 8.61], [2.13, 0.12, 1.45], [8.75, 7.58, 5.47], [2.2, 8.51, 6.42], [0.0, 0.08, 4.61], [7.84, 8.09, 1.84], [6.81, 0.53, 8.93], [1.97, 1.23, 8.06], [8.35, 2.99, 2.18], [2.37, 7.46, 9.36], [7.84, 2.26, 6.41], [5.11, 2.87, 7.25], [9.54, 5.69, 8.12], [4.15, 5.49, 1.5], [9.48, 3.93, 8.92], [0.69, 1.12, 1.9], [9.44, 6.82, 4.1], [4.18, 6.03, 5.75], [5.57, 5.76, 2.59]], "Co": [[3.05, 3.04, 8.11], [6.68, 4.07, 6.7], [0.59, 8.26, 5.13], [4.66, 3.65, 2.67], [7.05, 0.97, 0.79], [6.58, 1.94, 3.0], [8.77, 7.42, 9.64], [9.03, 3.94, 6.88], [2.76, 7.27, 5.02], [1.21, 4.58, 7.87], [1.31, 1.49, 3.95], [9.04, 1.23, 3.0], [8.05, 5.61, 5.3], [2.36, 5.01, 5.86], [3.28, 8.92, 0.44], [8.25, 7.01, 7.3], [9.06, 5.09, 3.14], [5.37, 2.01, 9.0], [2.39, 4.57, 1.67], [4.63, 7.44, 8.87], [4.1, 3.53, 0.29], [0.1, 2.06, 7.99], [7.7, 5.05, 8.81], [3.84, 9.57, 2.63], [9.0, 4.47, 0.81], [6.5, 9.43, 2.68], [6.96, 4.36, 2.67], [4.99, 7.41, 1.64], [3.85, 1.78, 4.01], [8.01, 3.3, 4.54], [0.37, 3.23, 2.46], [4.49, 8.62, 6.56], [0.86, 8.52, 0.18], [1.03, 9.19, 2.85], [3.24, 1.27, 9.68], [7.75, 2.43, 8.5], [9.63, 1.86, 5.57], [5.82, 5.16, 4.64], [2.7, 6.79, 7.44], [1.01, 0.8, 9.96], [2.56, 2.12, 1.83], [1.27, 0.26, 6.37], [4.91, 9.79, 8.92], [0.26, 4.02, 4.87], [9.17, 2.07, 0.5]], "Fe": [[2.61, 9.26, 8.26], [1.86, 2.57, 6.11], [0.3, 6.11, 6.12], [4.9, 7.62, 4.09], [2.38, 7.12, 1.76], [4.81, 1.41, 1.48], [6.83, 8.41, 5.51], [2.73, 9.64, 4.64], [4.36, 4.91, 7.68], [5.92, 2.37, 5.2], [3.07, 5.53, 9.62], [9.7, 7.15, 1.93], [3.68, 5.62, 3.63], [3.91, 1.09, 6.73], [8.71, 8.8, 3.7], [5.25, 0.03, 4.65], [7.35, 6.18, 1.1], [9.1, 9.63, 1.3], [2.37, 3.61, 3.83], [0.76, 6.01, 9.83], [5.92, 6.47, 6.86], [0.48, 7.91, 7.82], [4.14, 3.71, 5.57], [7.23, 6.91, 3.43], [8.98, 9.54, 6.54], [8.77, 9.94, 8.98], [1.25, 5.97, 3.64], [7.67, 0.7, 4.84], [6.39, 0.75, 6.92], [6.67, 3.36, 0.61], [5.51, 5.5, 9.89], [6.76, 8.68, 7.91], [1.31, 3.32, 10.01], [6.79, 8.64, 0.2]]}}, "density": {"method": "The volume that VASP's r²SCAN gave after the learned potential's quench.", "known_error": "Against 31 measured amorphous metals it was 3% high on average, and its root-mean-square error in a change was 9%.", "g_per_cm3": 7.86}}